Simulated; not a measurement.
{"formula": "ZrMo2O8", "space_group": "C2/c", "property": "surface energy and band edges", "of": {"face": "(1 1 -1)", "termination": "2 O, with O at 0.18 Å beneath it as cut"}, "method": {"name": "r²SCAN on a slab, with HSE06 for the band edges that are marked so", "program": "dft", "known_error": "In our tests on ten faces, ionisation energies were on average 0.4 eV off in HSE06 and 0.8 in r²SCAN, and up to 1.1 and 1.7 too low (MgO), and seven faces' affinities 0.3 and 0.4 eV off on average, and up to 0.9 and 1.2; the surface energy is untested."}, "notes": ["The band edges are the crystal's own, and leave out the face's states in the gap.", "The cut breaks 7.5 Zr–O (2.13 to 2.23 Å) bonds per nm², for the two new faces together.", "The slab is bare and stoichiometric. A learned potential (PET-OMat) chose its cut and starting positions, from which r²SCAN relaxed it, with its middle held. A reconstruction may have been missed.", "The remaining notes are on the crystal's structure and ground state.", "In a wide-gap oxide of Ti, V, Nb, Ta, Mo or W, the gap in r²SCAN is typically 0 to 15% below the measured edge of absorption, by our tests."], "structure": {"cell": {"a": 11.479, "b": 7.92, "c": 7.48, "beta": 122.27}, "sites": [["Zr", "4e", 0, 0.0198, 0.25], ["Mo", "8f", 0.2171, 0.2782, 0.7584], ["O", "8f", 0.0938, 0.1135, 0.5805], ["O", "8f", 0.1323, 0.4619, 0.6656], ["O", "8f", 0.1465, 0.2035, 0.2871], ["O", "8f", 0.1537, 0.1645, 0.9384]], "relaxed_in": "r²SCAN", "starting_structure": "a measured one from the Crystallography Open Database", "slab": {"atoms": 66, "thickness_A": 16.2, "surface_cell": {"a": 6.97, "b": 7.66, "gamma": 96.1}}}, "values": {"surface_energy_J_per_m2": 0.62, "ionisation_energy_eV": 8.59, "electron_affinity_eV": 5.27, "ionisation_energy_hse06_eV": 9.34, "electron_affinity_hse06_eV": 4.99, "gap_at_face_eV": 3.04, "filled_surface_states_above_valence_top_eV": 0.28, "tensile_surface_stress_averaged_over_directions_N_per_m": 1.3, "outer_atoms_move_out_from_slab_middle_A": {"O": {"least": -0.04, "greatest": 0.18}}}, "ground_state": {"method": "r²SCAN", "program": "dft", "energy_above_hull_meV_per_atom": 0, "magnetic_order": "none"}, "run_times": {"this_property": ["The learned potential PET-OMat, first guess at the structure, which DFT may not use (22 atoms): 17 s on 4 vCPUs (AMD EPYC).", "The learned potential PET-OMat, screening and relaxations of candidate slabs, 4 runs: from 3.0 min (at most 128 atoms, 1 face) to 18 min (at most 128 atoms, 13 faces) on 16 vCPUs (AMD EPYC), summing to 33 min.", "r²SCAN relaxation in a fixed cell, 6 runs (9 k-points, cell with vacuum): from 24 s (44 atoms, 7 steps) to 43 s (66 atoms, 7 steps) on 16 vCPUs (AMD EPYC), summing to 3.5 min.", "r²SCAN single point, 6 runs (9 k-points, cell with vacuum): from 11 s (44 atoms) to 24 s (66 atoms) on 16 vCPUs (AMD EPYC), summing to 99 s.", "r²SCAN single point, 6 runs: from 15 s (22 atoms, 36 k-points) to 39 s (44 atoms, 4 k-points, cell with vacuum) on 4 vCPUs (AMD EPYC), summing to 2.6 min.", "r²SCAN single point with band energies, 3 runs (66 atoms, 9 k-points, bands at 20 k-points, cell with vacuum): 29 to 52 s each on 16 vCPUs, summing to 2.1 min.", "r²SCAN single point with band energies (22 atoms, 3×3×3 k-mesh, bands at 1 k-point): 12 s on 4 vCPUs (AMD EPYC).", "HSE06 single point with band energies (22 atoms, 3×3×3 k-mesh, bands at 2 k-points): 18 s on 16 vCPUs (AMD EPYC).", "HSE06 single point, 3 runs (44 atoms, 4 k-points, cell with vacuum): 35 to 46 s each on 16 vCPUs (AMD EPYC), summing to 2.0 min.", "Together these used 12 vCPU-hours.", "These runs were for 3 cuts of its faces together."]}}